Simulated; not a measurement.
{"formula": "La2Pd17", "space_group": "R-3m", "property": "electric field gradients and quadrupole couplings", "method": {"name": "r²SCAN", "program": "our DFT code", "known_error": "In our tests on 74 crystals, 83 quadrupole couplings of various elements lay typically 10% from the measured ones, and within 25% four times in five, though small ones can be far off."}, "notes": ["The gradients are for atoms at rest. Vzz is the tensor's principal value of largest size. A coupling is the size of eQVzz/h, for the isotope's tabulated quadrupole moment Q (Stone, IAEA, INDC(NDS)-0833, 2021). A site's number counts its element's sites in the structure's order.", "At Pd1, Pd2, Pd3 and Pd4, a coarser mesh of k-points may change the gradient by up to a quarter, or by 0.04 × 10²¹ V/m² where it is small."], "caution": "Some of these results are doubtful; see the notes after them.", "values": {"sites": {"La": {"Vzz_1e21_V_per_m2": 4.13, "asymmetry": 0.0, "Vzz_axis": "along c (towards a neighbouring Pd)", "isotope": "139La", "quadrupole_coupling_size_MHz": 20.5, "highest_NQR_line_MHz": 4.4}, "Pd1": {"Vzz_1e21_V_per_m2": 0.68, "asymmetry": 0.0, "isotope": "105Pd", "quadrupole_coupling_size_MHz": 10.9, "highest_NQR_line_MHz": 3.27}, "Pd2": {"Vzz_1e21_V_per_m2": 1.53, "asymmetry": 0.64, "isotope": "105Pd", "quadrupole_coupling_size_MHz": 24.4, "highest_NQR_line_MHz": 6.85}, "Pd3": {"Vzz_1e21_V_per_m2": 1.89, "asymmetry": 0.7, "isotope": "105Pd", "quadrupole_coupling_size_MHz": 30.2, "highest_NQR_line_MHz": 8.39}, "Pd4": {"Vzz_1e21_V_per_m2": 3.79, "asymmetry": 0.01, "isotope": "105Pd", "quadrupole_coupling_size_MHz": 60.4, "highest_NQR_line_MHz": 18.1}}}, "structure": {"cell": {"a": 9.145, "c": 13.459}, "sites": [["La", "6c", 0, 0, 0.3332], ["Pd", "6c", 0, 0, 0.1007], ["Pd", "9d", 0.5, 0, 0.5], ["Pd", "18f", 0.3008, 0, 0], ["Pd", "18h", 0.1645, 0.8355, 0.4875]], "relaxed_in": "r²SCAN", "starting_structure": "a calculated one from the Alexandria database"}, "ground_state": {"method": "r²SCAN", "program": "our DFT code", "energy_above_hull_meV_per_atom": 10, "magnetic_order": "none"}, "notes_on_the_results": {"notes": ["The gradient at Pd1, Pd2, Pd3 and Pd4 is what is left of large parts that cancel. In our repeats of gradients over 0.3 × 10²¹ V/m² that passed our other checks, our DFT code's and VASP's sizes differed by over a quarter at 3 of 36 sites of Pd and 12 of 55 of Pt."]}, "run_times": {"this_property": ["Our DFT code, r²SCAN single point with electric field gradients, 2 runs (19 atoms): 18 s (7×7×7 k-mesh) and 40 s (9×9×9 k-mesh) on 16 vCPUs (Intel Xeon)."]}}